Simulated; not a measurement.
{"material": "amorphous SiO₂/largely crystalline HfO₂ with an oxide layer of 50% Ba and 50% Yb", "family": "dipole layers between amorphous silica and largely crystalline hafnia", "design": {"dopant": "Ba", "codopant": "Yb", "share": 50}, "added_cations_1e14_per_cm2": {"Ba": 3.63, "Yb": 3.63}, "method": "Learned potentials made this structure. NEP89 quenched the two films, and PET-MAD relaxed them, and then, with every mass set to 25 u, melted the middle of the stack at 5000 K, held it at 3200 K for 4.5 ps, cooled it to 1400 K in 9 ps and then to 100 K, and relaxed it. r²SCAN in VASP at 420 eV (PAW, Γ point, dipole correction) then relaxed it for up to 12 steps, towards 0.12 eV/Å. Atoms tagged 0 stayed where the potentials put them, and those tagged 2 moved as one body. A threshold shift is the vacuum step of a blank, which is the same stack with a layer of HfO₂, less this stack's. The learned potential is poor for open 4f shells, so it melted Lu in place of Yb, and only the DFT relaxation tells the two apart. There Yb is trivalent, with its 4f electrons held in the core, so their levels are left out of the gap. Our DFT code has no PAW file of Eu, Gd or Yb with 4f in the core, so VASP calculated these cells. The undoped ones are our DFT code's.", "check_against_measurements": "This method missed its check: for six elements, differences between mean shifts were 0.32 V off, where 0.25 was allowed and predicting no change gives 0.44. That supports a large change's direction, and not its size. The other quantities are unchecked. No measured shift was compared for Ba. No measured shift was compared for Yb.", "limits": "There is no silicon channel, gate metal or fixed charge, and the layer was put at the interface by hand. The potentials have no explicit long-range electrostatics. PET-MAD's energies favour large dipoles more than r²SCAN's do, so it probably exaggerates differences between layers. The slab's free faces can set its gap. The melt's height is fixed by an assumed volume for each oxide, which the added thickness mostly repeats.", "note": "This is one small glass. Its step scatters from glass to glass by 0.6 to 1.2 V, depending on the layer, so only the mean of many is a prediction. A state's shares are of its weight inside VASP's PAW spheres, and another division would give other shares.", "zero_of_the_shifts": "The blank only adds HfO₂ to HfO₂, which should shift nothing, yet its vacuum step lies 0.26 ± 0.05 V from that of the stack with no layer, for an unknown cause. So the zero of these shifts is unsure by about that much, and those from the blank were mostly more negative than the measured ones.", "threshold_shift_of_all_cells_V": {"mean": -0.922, "standard_error": 0.08, "cells": 127, "mean_from_the_stack_with_no_layer": -0.654}, "r2SCAN": {"vacuum_step_hafnia_less_silica_eV": -0.059, "slab_gap_eV": 2.264, "highest_filled_state_shares": {"O": 0.81, "Si": 0.0, "Hf": 0.01, "Ba": 0.07, "Yb": 0.11}, "lowest_empty_state_shares": {"O": 0.53, "Si": 0.42, "Hf": 0.0, "Ba": 0.0, "Yb": 0.06}, "threshold_shift_V": -1.434, "largest_force_left_eV_per_angstrom": 0.143, "dopants": {"Ba": {"effective_coordination_number": 5.07, "oxygen_bond_angstrom": 2.681, "share_of_its_oxygens_on_Si": 0.5, "share_of_its_oxygens_on_Hf": 0.67}, "Yb": {"effective_coordination_number": 5.31, "oxygen_bond_angstrom": 2.172, "share_of_its_oxygens_on_Si": 0.3, "share_of_its_oxygens_on_Hf": 0.7}}, "Si_O_Si_bridges": 42, "oxygens_on_one_Si": 11, "O_O_bonds": 0}, "HSE06_on_that_structure": {"slab_gap_eV": 3.344}, "structure_from_the_learned_potentials": {"cell_angstrom": [10.5, 10.5, 29.0], "elements": "O Si Si O O Si Si O O Si O O Si O O O O O Si O O O O O O O O O Si O O Si O O O Si Si O O O Si O O O Si O O Si O O Si Si Si O Si O O O O Si O O Si Si Si O Si Si O O O O Hf Hf O Hf Hf O O O Hf Hf O O O O O O O O O O Hf O O O Hf Hf Hf O O O O O O Hf O Hf O O O O O O O O O Hf Hf Hf O O O Hf O O O Hf O O Hf Hf Hf O O Hf O O Hf O O Hf O Hf Ba Yb O O Yb O O O Yb Ba O Ba O O O Yb O Ba", "tags": "100010111110100100110000101010101110111100001000010111000110101000100110121112112212122212122221121221112221121211222221211111121211212222111122111111111111111111", "positions_angstrom": [[8.283, 10.062, 12.088], [2.773, 7.508, 5.91], [5.548, 6.995, 6.714], [3.584, 1.217, 7.655], [2.31, 2.108, 9.851], [3.217, 6.475, 8.42], [9.883, 5.423, 10.463], [2.385, 4.097, 11.531], [3.851, 0.024, 10.104], [4.176, 0.288, 11.689], [8.459, 2.431, 9.006], [2.497, 7.604, 7.509], [2.198, 2.487, 11.474], [8.548, 8.969, 5.752], [0.393, 4.509, 6.488], [0.227, 8.382, 12.466], [6.854, 7.806, 7.226], [10.115, 5.268, 8.851], [3.65, 1.407, 9.252], [2.398, 8.359, 14.825], [9.142, 8.653, 8.322], [6.147, 5.694, 5.952], [2.276, 0.732, 5.522], [8.913, 0.657, 7.289], [0.588, 5.902, 11.473], [10.33, 0.14, 5.144], [0.869, 1.899, 12.183], [8.212, 4.478, 7.196], [9.229, 6.93, 15.23], [4.796, 1.503, 5.372], [9.366, 3.974, 10.961], [2.027, 4.667, 6.442], [2.844, 6.556, 9.999], [9.701, 5.817, 16.311], [4.997, 2.261, 9.623], [0.05, 9.358, 8.742], [5.466, 3.796, 9.416], [3.538, 1.728, 12.114], [5.79, 0.238, 11.879], [3.529, 9.652, 12.637], [6.69, 4.342, 6.653], [7.545, 0.778, 5.028], [4.416, 7.71, 5.758], [2.776, 3.269, 6.032], [7.268, 0.442, 11.244], [5.593, 3.934, 7.795], [2.401, 5.958, 5.474], [9.656, 5.201, 7.304], [9.346, 6.672, 6.693], [7.724, 1.999, 11.494], [8.824, 0.057, 5.757], [3.337, 5.412, 11.136], [10.065, 6.986, 12.257], [0.499, 9.803, 10.11], [1.202, 10.078, 5.85], [2.55, 5.073, 7.93], [4.798, 6.534, 8.074], [8.916, 6.645, 11.067], [4.476, 4.753, 10.171], [6.364, 1.635, 5.785], [6.886, 4.117, 10.121], [6.475, 1.238, 7.368], [8.114, 3.137, 10.431], [3.366, 1.736, 6.139], [7.773, 1.135, 8.351], [0.888, 9.844, 7.44], [3.431, 9.517, 14.26], [8.456, 7.984, 7.018], [6.737, 3.186, 5.54], [3.797, 6.028, 12.515], [7.383, 0.177, 9.612], [1.851, 8.677, 5.256], [4.611, 3.554, 19.913], [4.592, 2.196, 23.546], [9.54, 4.795, 20.258], [8.076, 3.3, 19.84], [9.841, 5.632, 18.388], [2.841, 1.048, 23.97], [1.656, 9.217, 17.476], [8.057, 1.945, 18.122], [2.839, 10.113, 22.442], [6.345, 10.112, 22.441], [9.841, 9.438, 19.978], [4.592, 3.449, 21.964], [5.988, 1.584, 16.607], [6.344, 8.739, 23.911], [9.842, 8.738, 23.922], [8.103, 8.701, 21.959], [2.952, 9.824, 20.412], [2.84, 6.3, 23.971], [6.392, 9.956, 20.301], [4.592, 0.724, 22.155], [9.84, 4.858, 22.447], [8.092, 5.977, 22.151], [6.343, 1.047, 23.969], [0.772, 6.93, 18.975], [6.343, 5.916, 18.165], [4.592, 7.446, 23.543], [1.312, 2.73, 19.858], [1.084, 8.7, 21.959], [8.094, 3.451, 21.962], [1.187, 0.744, 19.228], [4.751, 9.856, 18.151], [6.128, 2.174, 19.694], [1.091, 0.728, 22.154], [2.839, 4.86, 22.449], [4.591, 5.974, 22.156], [1.373, 9.075, 19.451], [3.229, 7.629, 19.052], [6.344, 3.488, 23.917], [2.652, 0.284, 14.938], [8.094, 0.727, 22.151], [1.03, 4.184, 18.398], [8.328, 6.976, 18.58], [1.091, 3.449, 21.967], [2.838, 8.74, 23.911], [6.342, 6.299, 23.97], [8.094, 2.194, 23.544], [6.342, 4.861, 22.446], [7.362, 3.099, 16.529], [4.593, 8.699, 21.959], [2.809, 6.228, 16.702], [7.856, 9.828, 18.145], [6.315, 0.645, 18.384], [8.487, 2.709, 15.025], [3.229, 2.348, 19.174], [6.139, 7.405, 19.733], [8.094, 7.446, 23.542], [1.592, 3.349, 15.049], [9.838, 3.486, 23.92], [7.933, 8.545, 19.737], [0.876, 9.728, 15.622], [1.088, 7.447, 23.543], [6.184, 4.655, 16.352], [9.839, 6.295, 23.971], [9.842, 10.108, 22.444], [9.842, 1.043, 23.972], [1.09, 5.975, 22.155], [4.66, 8.774, 19.873], [6.44, 4.665, 20.293], [2.778, 4.595, 20.388], [2.504, 5.756, 18.572], [2.842, 3.489, 23.922], [1.091, 2.194, 23.549], [7.516, 9.883, 14.856], [10.489, 2.193, 14.648], [4.508, 4.983, 18.505], [9.8, 2.206, 19.958], [3.689, 8.24, 16.829], [5.542, 7.237, 17.022], [4.834, 9.117, 14.947], [9.966, 8.331, 15.621], [9.73, 0.657, 18.423], [1.82, 5.658, 14.316], [0.174, 0.945, 16.513], [3.194, 2.242, 16.51], [8.042, 4.427, 18.101], [9.76, 6.338, 13.734], [10.291, 0.13, 14.133], [10.383, 10.384, 12.093], [7.709, 7.332, 14.956], [5.55, 6.295, 14.495]]}, "structure_after_r2SCAN": {"cell_angstrom": [10.5, 10.5, 29.0], "elements": "O Si Si O O Si Si O O Si O O Si O O O O O Si O O O O O O O O O Si O O Si O O O Si Si O O O Si O O O Si O O Si O O Si Si Si O Si O O O O Si O O Si Si Si O Si Si O O O O Hf Hf O Hf Hf O O O Hf Hf O O O O O O O O O O Hf O O O Hf Hf Hf O O O O O O Hf O Hf O O O O O O O O O Hf Hf Hf O O O Hf O O O Hf O O Hf Hf Hf O O Hf O O Hf O O Hf O Hf Ba Yb O O Yb O O O Yb Ba O Ba O O O Yb O Ba", "tags": "100010111110100100110000101010101110111100001000010111000110101000100110121112112212122212122221121221112221121211222221211111121211212222111122111111111111111111", "positions_angstrom": [[8.339, 9.989, 12.057], [2.773, 7.508, 5.91], [5.548, 6.995, 6.714], [3.584, 1.217, 7.655], [2.342, 2.109, 9.859], [3.217, 6.475, 8.42], [9.924, 5.397, 10.464], [2.49, 4.053, 11.589], [3.881, -0.02, 10.02], [4.219, 0.184, 11.61], [8.44, 2.444, 8.995], [2.497, 7.604, 7.509], [2.271, 2.453, 11.494], [8.548, 8.969, 5.752], [0.393, 4.509, 6.488], [0.4, 8.392, 12.307], [6.854, 7.806, 7.226], [10.115, 5.268, 8.851], [3.668, 1.397, 9.247], [2.505, 8.237, 14.737], [9.142, 8.653, 8.322], [6.147, 5.694, 5.952], [2.276, 0.732, 5.522], [8.913, 0.657, 7.289], [0.706, 5.842, 11.384], [10.33, 0.14, 5.144], [0.942, 1.89, 12.223], [8.212, 4.478, 7.196], [9.472, 6.855, 15.196], [4.796, 1.503, 5.372], [9.373, 3.961, 10.961], [2.027, 4.667, 6.442], [2.857, 6.561, 9.995], [10.038, 5.748, 16.233], [5.02, 2.246, 9.617], [0.05, 9.358, 8.742], [5.47, 3.785, 9.421], [3.593, 1.622, 12.064], [5.824, 0.177, 11.806], [3.587, 9.497, 12.491], [6.69, 4.342, 6.653], [7.545, 0.778, 5.028], [4.416, 7.71, 5.758], [2.776, 3.269, 6.032], [7.316, 0.376, 11.235], [5.593, 3.934, 7.795], [2.401, 5.958, 5.474], [9.656, 5.201, 7.304], [9.346, 6.672, 6.693], [7.771, 1.941, 11.484], [8.824, 0.057, 5.757], [3.357, 5.414, 11.136], [10.269, 6.972, 12.213], [0.464, 9.952, 10.064], [1.202, 10.078, 5.85], [2.55, 5.073, 7.93], [4.798, 6.534, 8.074], [9.029, 6.642, 11.101], [4.461, 4.756, 10.122], [6.364, 1.635, 5.785], [6.876, 4.09, 10.168], [6.475, 1.238, 7.368], [8.122, 3.114, 10.446], [3.366, 1.736, 6.139], [7.773, 1.135, 8.351], [0.888, 9.844, 7.44], [3.518, 9.365, 14.114], [8.456, 7.984, 7.018], [6.737, 3.186, 5.54], [3.872, 6.044, 12.487], [7.41, 0.157, 9.593], [1.851, 8.677, 5.256], [4.944, 3.6, 19.798], [4.928, 2.192, 23.41], [9.868, 4.814, 20.151], [8.399, 3.323, 19.728], [10.173, 5.643, 18.314], [3.177, 1.043, 23.834], [1.95, 9.217, 17.367], [8.366, 1.946, 18.04], [3.175, 10.109, 22.306], [6.68, 10.108, 22.304], [10.164, 9.447, 19.86], [4.928, 3.445, 21.828], [6.323, 1.55, 16.505], [6.68, 8.735, 23.774], [10.178, 8.734, 23.786], [8.439, 8.697, 21.823], [3.28, 9.829, 20.286], [3.176, 6.296, 23.835], [6.71, 9.979, 20.172], [4.928, 0.72, 22.019], [10.175, 4.854, 22.31], [8.427, 5.972, 22.015], [6.679, 1.043, 23.833], [1.096, 6.949, 18.879], [6.674, 5.947, 18.047], [4.927, 7.442, 23.406], [1.631, 2.765, 19.756], [1.42, 8.696, 21.823], [8.43, 3.447, 21.826], [1.524, 0.777, 19.105], [5.07, 9.872, 18.012], [6.433, 2.219, 19.552], [1.427, 0.723, 22.017], [3.174, 4.856, 22.313], [4.926, 5.97, 22.02], [1.699, 9.075, 19.349], [3.54, 7.656, 18.941], [6.679, 3.484, 23.781], [2.74, 0.164, 14.736], [8.43, 0.723, 22.014], [1.358, 4.23, 18.313], [8.666, 6.992, 18.48], [1.426, 3.445, 21.83], [3.173, 8.735, 23.774], [6.678, 6.294, 23.833], [8.43, 2.19, 23.408], [6.678, 4.856, 22.31], [7.67, 3.107, 16.461], [4.929, 8.695, 21.823], [3.137, 6.228, 16.626], [8.165, 9.832, 18.022], [6.635, 0.661, 18.29], [8.835, 2.812, 14.984], [3.554, 2.385, 19.108], [6.461, 7.449, 19.586], [8.429, 7.442, 23.406], [1.945, 3.195, 15.05], [10.173, 3.482, 23.784], [8.252, 8.556, 19.613], [1.052, 9.639, 15.557], [1.424, 7.443, 23.407], [6.493, 4.654, 16.299], [10.174, 6.291, 23.835], [10.178, 10.104, 22.308], [10.177, 1.039, 23.835], [1.425, 5.971, 22.019], [4.976, 8.8, 19.746], [6.779, 4.679, 20.179], [3.109, 4.618, 20.273], [2.836, 5.772, 18.492], [3.177, 3.485, 23.786], [1.427, 2.189, 23.412], [7.684, 9.731, 14.985], [10.785, 2.119, 14.612], [4.842, 5.064, 18.44], [10.135, 2.253, 19.836], [3.968, 8.224, 16.724], [5.85, 7.261, 16.903], [4.947, 9.029, 14.792], [10.119, 8.283, 15.64], [10.057, 0.669, 18.351], [2.019, 5.523, 14.402], [0.483, 0.899, 16.446], [3.377, 1.888, 16.562], [8.374, 4.441, 18.004], [10.055, 6.345, 13.7], [10.354, 0.041, 14.152], [10.427, 10.378, 12.112], [7.936, 7.167, 14.909], [5.748, 6.182, 14.422]]}, "run_times": ["melt and quench of 2 cells with the learned potential PET-MAD, 64 runs (162 atoms): 2,030 to 5,521 s each on 4 vCPUs (AMD EPYC, Intel Xeon).", "r²SCAN relaxation in VASP, 128 runs (162 atoms): 865 to 6,816 s each on 16 vCPUs (AMD EPYC, Intel Xeon).", "HSE06 single point in VASP, 4 runs (162 atoms): 1,138 to 2,024 s each on 16 vCPUs (AMD EPYC, Intel Xeon)."]}